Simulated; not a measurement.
{"formula": "YZr2Ga2", "space_group": "P4/mbm", "property": "optical response and colour of a metal", "method": {"name": "r²SCAN", "program": "dft", "known_error": "In our tests on 21 metals, its reflectance near 633 nm missed the measured one by 4 percentage points in the median, but by 19 to 28 in copper, TiN and AuAl₂, and in an earlier test by 38 in VN."}, "notes": ["The spectrum is that of independent particles, without local fields or spin–orbit coupling. The free electrons' damping isn't calculated, but taken as 0.1 eV. The transitions between bands are smeared by 0.1 eV, and their lifetimes, which would smooth peaks and dips, are left out.", "A reflectance is a flat surface's at normal incidence, and the colour is that of its mirror reflection in daylight. They and ε are means over polarisations. The film is free-standing and has that mean ε, and the sunlight is AM1.5G. The sphere is far smaller than the wavelength, and a value for a range is a mean over photon energy.", "These are the figures of the magnetic order that is given, and can change much with that order. The plasma energy and colour can be far off if the moments are false.", "The lowest plasmon is taken as the first energy at which ε₁ rises through zero with an ε₂ under 2, or under 5 if that zero is sharp. The strongest peak of energy loss can lie far higher. Over 8 eV ε₁ often grazes zero, so the plasmon can be many eV wide, and another zero could have counted. Its energy hasn't been tested against measurement."], "caution": "The crystal's structure or ground state is in some doubt; see the notes after the results.", "structure": {"cell": {"a": 7.525, "c": 3.776}, "sites": [["Y", "2a", 0, 0, 0], ["Zr", "4h", 0.1756, 0.6756, 0.5], ["Ga", "4g", 0.3804, 0.8804, 0]], "relaxed_in": "r²SCAN", "starting_structure": "a calculated one from the Alexandria database"}, "values": {"unscreened_plasma_energy_of_free_electrons_eV": 2.99, "least_unscreened_plasma_energy_over_polarisations_eV": 2.71, "polarisation_of_plasmon_and_onset": "along c", "lowest_plasmon_eV": 15.38, "interband_onset_eV": null, "reflectance_percent": {"450 nm": 41, "550 nm": 41, "633 nm": 49, "650 nm": 50}, "permittivity_at_633_nm": {"ε1": -1.4, "ε2": 13}, "interband_ε2": {"0.5 eV": 50, "0.75 eV": 49, "1 eV": 33, "1.25 eV": 26, "1.5 eV": 21, "2 eV": 12, "3 eV": 11, "5 eV": 7.7}, "plasmonic_quality_−ε1/ε2_at_633_nm": 0.11, "colour_CIELAB": {"L*": 71, "a*": 6, "b*": 2, "C*": 6}, "sunlight_absorbed_by_an_opaque_piece_percent": 47, "daylight_through_a_10_nm_film_percent": 38, "width_of_hyperbolic_range_eV": 0.0, "absorption_of_a_small_sphere_in_water_um2_per_um3": {"400 to 700 nm": 18, "700 to 1350 nm": 6.3}, "mean_interband_ε2_from_800_to_2500_nm": 35}, "ground_state": {"method": "r²SCAN", "program": "dft", "energy_above_hull_meV_per_atom": 101, "magnetic_order": "ferromagnetic", "kind_of_order_is_decided_in_this_method": false}, "notes_on_the_results": {"notes": ["The free electrons' plasma energy is 2.99 eV (2.7 across c and 3.5 along c). The plasmon is given for light polarised along c, where the crystal conducts best. That polarisation's ε₁ first rises through zero at 1.94 eV, but with an ε₂ of 12 that is too damped to count as a plasmon. The lowest zero that is sharp, or has little loss, is the plasmon at 15.38 eV.", "Up to 8 eV, the mean ε₂ of the transitions between bands has a local peak of 9.4 at 6.0 eV. For light polarised along c, the ε₂ of the transitions between bands is already over 1 at 0.3 eV, the lowest energy that is looked at, so no onset is given. A clear window, in which it stays under 1 just above the plasmon, is looked for only where the plasmon lies under 5 eV.", "At 633 nm, by axis, ε is −2.2 + 14i across c and 0.30 + 11i along c. Depending on the polarisation, it reflects 51% across c and 44% along c, a contrast of 7 points.", "The absorption of a small sphere of it in water has no strong, clear peak between 0.5 and 5 eV, but rises to 57 μm² per μm³ by 5 eV. The sphere's plasmon needs ε₁ near −3.5 and a small ε₂.", "From 4.92 eV to 5.97 eV, ε₁ is negative for one polarisation and positive for another, and that is the widest of several such stretches. But to count as hyperbolic it has to be larger in size than ε₂ in both, and no such range is 0.05 eV wide. Within that stretch it comes nearest at 5.44 eV, where ε is 1.6 + 8.5i across c and −1.5 + 8.9i along c.", "The remaining notes are on the crystal's structure and ground state.", "The magnetic order is undecided, since the lowest states are too close to rank with confidence. DFT often gives a metal weak moments that the real one lacks, so this one's may not be real."]}, "run_times": {"this_property": ["r²SCAN single point with independent-particle optics (10 atoms, 400 k-points, 200-point k-mesh for the optics, 157 bands, k·p interpolation between the k-points, spin-polarised): 44 s on 16 vCPUs (AMD EPYC)."]}}